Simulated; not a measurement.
{"formula": "RhTiRuO6", "space_group": "P-31c", "property": "altermagnetism and spin splitting", "method": {"name": "r²SCAN", "program": "dft", "known_error": "Its classing of a given order agreed with a second analysis for all 137 antiferromagnets in our tests, so it is as sure as the calculated order and structure."}, "notes": ["These values belong to the calculated collinear order, which may well not be the real one, and another order would have others.", "The remaining notes are on the crystal's structure and ground state.", "Without a U, r²SCAN can turn an insulating oxide or halide with moments into a metal.", "r²SCAN can give a metal moments that are too large, or that the real one lacks, and can choose the wrong order."], "caution": "Some of these results are doubtful; see the notes after them.", "values": {"is_altermagnet": false, "largest_spin_moment_within_a_sphere_μB": 1.29, "best_other_order_less_best_altermagnet_meV_per_magnetic_atom": null}, "structure": {"cell": {"a": 4.918, "c": 8.772}, "sites": [["Rh", "2c", "1/3", "2/3", 0.25], ["Ti", "2d", "2/3", "1/3", 0.25], ["Ru", "2b", 0, 0, 0], ["O", "12i", 0.0108, 0.3339, 0.6247]], "relaxed_in": "r²SCAN", "starting_structure": "a calculated one from the Alexandria database"}, "ground_state": {"method": "r²SCAN", "program": "dft", "energy_above_hull_meV_per_atom": 76, "magnetic_order": "antiferromagnetic"}, "notes_on_the_results": {"notes": ["In the calculated order, spins are opposed in all of the Ru–Ru pairs at 4.39 Å and in 2/3 at 4.92 Å. The real crystal's pattern can be another.", "It isn't an altermagnet, since a translation takes one spin's atoms to the other's, which makes the two spins' bands the same at every k-point. Of the orders that were searched, the best altermagnet lies within 4 meV per Ru of it, which is too close to rank. That compares the best order of each sort on the structure and k-points of the search's rougher runs, and so leaves out what each gains by relaxing.", "The remaining notes are on the crystal's structure and ground state.", "A non-collinear magnetic order, of which none was calculated, is likely to be lower.", "The ground state leaves out spin–orbit coupling, which is strong on Ru, and can change or remove the moments, and with them the order and any gap."]}}